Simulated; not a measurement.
{"formula": "Rb2KScBr6", "space_group": "P2_1/c", "property": "orbital make-up of the electronic states", "method": {"name": "r²SCAN+rVV10, with Löwdin's projections of the states", "program": "our DFT code", "known_error": "In our tests on 61 crystals, our DFT code and VASP agreed within 0.05 eV on a centre and 1 point on a share nine times in ten, but another choice of orbitals often changes a share by 10 to 60% of itself, and typically moves a centre by 0.1 eV, or by 0.3 for an early metal's d and 0.7 for a metal's p."}, "notes": ["Our DFT code projects the states on free atoms' orbitals, made orthogonal by Löwdin's method, and our own script averages over energy, so counts and shares are approximate.", "A shell's centre is the mean energy of the middle 80% of its filled states, over all its element's atoms, and its marks are the means around their 10% and 90% points. Its count includes its share of the bonds, so a formally empty shell has one too.", "Energies are from the valence-band top, and states are counted down to −17 eV. A shell may have gaps between its marks, so its centre is a mean and needn't be a level. Weight in a distant band can pull a mark far out, and the centre too.", "The shares of the highest filled and the lowest empty state are means over any states that are degenerate with them. Those within 0.3 eV can differ, since a flatter band nearby can outweigh that state.", "The rest of the states lies in shells that aren't named, such as most elements' outer s, or in no orbital, as between the atoms. Most metals' empty p shells aren't projected on, so their neighbours' counts and shares take in part of that weight.", "The d shell of Sc is wide enough to take in part of the neighbours' states, so its weight in the filled states can be too high.", "These states are calculated without spin–orbit coupling, which would split Br 4p and Rb 4p.", "The remaining notes are on the crystal's structure and ground state.", "The gap of a halide in r²SCAN+rVV10 is typically 25 to 35% too narrow, by our tests."], "caution": "The crystal's structure or ground state is in some doubt; see the notes after the results.", "values": {"filled_shells": {"Rb 4p": {"electrons_per_atom": 6.0, "centre_eV": -8.87, "lower_mark_eV": -8.9, "upper_mark_eV": -8.8}, "K 3p": {"electrons_per_atom": 6.0, "centre_eV": -11.64, "lower_mark_eV": -11.8, "upper_mark_eV": -11.6}, "Sc 3d": {"electrons_per_atom": 1.5, "centre_eV": null, "lower_mark_eV": null, "upper_mark_eV": -1.3}, "Br 4p": {"electrons_per_atom": 5.6, "centre_eV": -0.95, "lower_mark_eV": -1.9, "upper_mark_eV": -0.1}}, "shares_within_0.3_eV_of_the_valence_band_top_percent": {"Br 4p": 99, "the rest": 1}, "shares_within_0.3_eV_of_the_conduction_band_bottom_percent": {"Sc 3d": 87, "Br 4p": 9, "the rest": 4}, "shares_of_the_highest_filled_state_percent": {"Br 4p": 99, "the rest": 1}, "shares_of_the_lowest_empty_state_percent": {"Sc 3d": 87, "Br 4p": 6, "the rest": 7}}, "structure": {"cell": {"a": 7.596, "b": 8.206, "c": 13.537, "beta": 124.47}, "sites": [["Rb", "4e", 0.283, 0.0805, 0.753], ["K", "2a", 0, 0, 0], ["Sc", "2d", 0.5, 0, 0.5], ["Br", "4e", 0.1779, 0.0214, 0.2723], ["Br", "4e", 0.2539, 0.6692, 0.0444], ["Br", "4e", 0.3827, 0.2214, 0.0478]], "relaxed_in": "r²SCAN+rVV10", "starting_structure": "a calculated one from the Open Quantum Materials Database"}, "ground_state": {"method": "r²SCAN+rVV10", "program": "our DFT code", "energy_above_hull_meV_per_atom": 12, "magnetic_order": "none"}, "notes_on_the_results": {"notes": ["Part of Sc 3d lies far down, among the s bands, which pull its lower mark down to −8.2 eV, and can pull its centre too, which comes out at −1.68 eV, so neither is given as a value.", "The highest energy at which Rb 4p holds most of the states is −8.81 eV, and the next band begins 6.10 eV above that. The highest energy at which K 3p holds most of the states is −11.61 eV, and the next band begins 2.65 eV above that.", "The remaining notes are on the crystal's structure and ground state.", "Learned potentials relaxed some other structures of this formula and put them higher, and DFT didn't calculate them, so one may still be lower."]}, "run_times": {"this_property": ["Our DFT code, r²SCAN+rVV10 single point with density of states (20 atoms, 36 k-points, 280-point k-mesh for the density of states): 76 s on 16 vCPUs (Intel Xeon)."]}}